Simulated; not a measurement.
{"formula": "TaRuAs", "space_group": "F-43m", "property": "point defect", "of": {"defect": "N on As's site"}, "method": {"name": "r²SCAN supercell at one k-point, searched from several starting structures in PBEsol, corrected for its size, and set against HSE06's band edges", "program": "VASP 6.6.1, with our DFT code for the band edges and the permittivity, and pydefect 0.10.1 for the correction"}, "notes": ["N₂ is taken as no richer than at 1000 K and 1 bar, and all else is at 0 K."], "caution": "Some of these results are doubtful; see the notes after them.", "structure": {"cell": {"a": 5.934}, "sites": [["Ta", "4a", 0, 0, 0], ["Ru", "4c", 0.25, 0.25, 0.25], ["As", "4b", 0.5, 0.5, 0.5]], "relaxed_in": "r²SCAN", "starting_structure": "a calculated one from the Alexandria database"}, "values": {"host_band_gap_eV": 1.33, "stable_charges": [2, 0, -1, -2, -3, -4], "further_charges_may_be_stable": true, "transition_levels": [{"charges": "+2/0", "above_valence_band_eV": 0.08, "below_conduction_band_eV": 1.25}, {"charges": "0/-1", "above_valence_band_eV": 0.74, "below_conduction_band_eV": 0.59}, {"charges": "-1/-2", "above_valence_band_eV": 0.85, "below_conduction_band_eV": 0.48}, {"charges": "-2/-3", "above_valence_band_eV": 1.14, "below_conduction_band_eV": 0.19}, {"charges": "-3/-4", "above_valence_band_eV": 1.2, "below_conduction_band_eV": 0.13}], "formation_energy_with_fermi_level_at_valence_band_top_eV": {"+2": 6.0, "+1": 6.17, "0": 6.17, "-1": 6.91, "-2": 7.76, "-3": 8.9, "-4": 10.1}, "formation_energy_with_fermi_level_in_mid_gap_eV": 6.17, "growth_for_these_energies": {"favours_the_defect": "most", "chemical_potentials_from_elements_at_0_K_eV": {"N": -1.94, "As": -0.56}, "in_equilibrium_with": ["solid RuAs₂ from the Materials Project", "solid TaN from the Materials Project", "solid Ta₂Ru₅As (structure by analogy)"]}, "unpaired_electrons": {"+2": 2, "0": 0, "-1": 1, "-2": 0, "-3": 1, "-4": 0}, "capture_of_a_carrier": {"charge_before": -1, "captures": "hole", "zero_phonon_line_eV": 0.74, "relaxation_energy_eV": 0.24, "mean_phonon_energy_meV": 16, "huang_rhys_factor": 14.8, "classical_barrier_to_nonradiative_capture_eV": 0.27, "emission_peak_if_radiative_eV": 0.51, "emission_width_at_300_K_eV": 0.26}}, "ground_state": {"method": "r²SCAN", "program": "our DFT code", "energy_above_hull_meV_per_atom": 0, "magnetic_order": "none"}, "notes_on_the_results": {"notes": ["Charges from +4 to −4 were calculated, in a supercell of 48 atoms whose images lie 10.3 Å apart. There, at one mean-value k-point, away from Γ, VASP relaxed 38 defect structures with PBEsol, and then, with r²SCAN, the best at each charge that the defect held. A relaxation stops, often at its first step in the second functional, once it is predicted to gain under 4 meV more in the first or 8 meV in the second, and that gain is counted. One that runs out of steps may have up to 50 meV left. The size correction (after Kumagai and Oba) uses a static permittivity of 29.", "Aligned by the mean electrostatic potential, HSE06's valence-band top lies 0.28 eV below r²SCAN's, and its conduction-band bottom 0.18 eV above r²SCAN's, whose gap is 0.87 eV with the supercell's settings. These values leave out spin–orbit coupling, which narrows the ground state's gap by 0.02 eV. Unless it is said below, a deep level stays put while those edges move, so its depth changes by that edge's shift.", "The level (+2/0) takes more than one electron at once, but there the charge +1 lies 0.09 eV higher, so near that a negative U isn't shown. It isn't clear whether one of its orbitals shifts with a band edge from r²SCAN to HSE06, which leaves its level (+4/+2) unsettled.", "At a charge of 0, it has 4 Ru at 2.53 Å and 6 Ta at 2.91 to 2.95 Å, where As had 4 Ru at 2.57 Å and 6 Ta at 2.97 Å. At a charge of −1, with one unpaired electron and 56% of the atoms' spin on one N, three Ta and one Ru, it has 3 Ta at 2.07 to 3.01 Å and 1 Ru at 2.11 Å, where As had 4 Ru at 2.57 Å and 6 Ta at 2.97 Å (of which 3 Ta are now 3.64 to 4.08 Å away and 3 Ru are now 2.78 to 3.93 Å away), and lies 1.4 Å off the site. At a charge of +2, with two unpaired electrons and 59% of the atoms' spin on two Ru, one N and two Ta, it has 2 Ru at 1.97 Å and 1 Ta at 2.06 Å, where As had 4 Ru at 2.57 Å and 6 Ta at 2.97 Å (of which 5 Ta are now 3.17 to 4.06 Å away and 2 Ru are now 3.33 Å away), and lies 1.0 Å off the site. At a charge of −2, it has 3 Ta at 2.06 to 2.98 Å and 1 Ru at 2.12 Å, where As had 4 Ru at 2.57 Å and 6 Ta at 2.97 Å (of which 3 Ta are now 3.71 to 4.13 Å away and 3 Ru are now 2.78 to 4.04 Å away), and lies 1.5 Å off the site. At a charge of −3, with one unpaired electron and 43% of the atoms' spin on three Ta, it has 3 Ta at 2.02 to 2.93 Å and 1 Ru at 2.12 Å, where As had 4 Ru at 2.57 Å and 6 Ta at 2.97 Å (of which 3 Ta are now 3.69 to 4.18 Å away and 3 Ru are now 2.80 to 4.06 Å away), and lies 1.5 Å off the site.", "At a charge of −1 the defect can capture a hole from the valence-band top, which frees 0.74 eV. The atoms then move, by 7.1 amu^½ Å in mass-weighted distance, and give 0.24 eV to phonons, so the emission peaks at 0.51 eV. Of that relaxation, 0.03 eV is the correction for the cell's size, mostly for the ions' polarisation beyond it. The motion and its forces are only those within the cell. By the forces that set off that motion, the phonons' mean energy is 16 meV, and so the Huang–Rhys factor is 15. That makes the band 0.14 eV wide at half its height in the cold, and 0.26 eV at 300 K. The two states' parabolas cross 0.27 eV up, which is the classical barrier to capture without light. Any error in HSE06's gap passes into these energies. Stiff modes rule the phonons' mean energy, so the Huang–Rhys factor is a lower bound. In our tests in GaN, this method's emission peaks were 0.15 to 0.9 eV too low.", "This method has missed carriers that trap themselves on low-spin Co in its oxides, so it may miss one on Ru here, and a level near a band edge may in truth be deeper. That near the valence-band top, and at so high a charge, (+2/0) may not lie in the gap at all, given the error of the correction for the cell's size. That near the conduction-band bottom, and at so high a charge, (−2/−3) and (−3/−4) may not lie in the gap at all, given the error of the correction for the cell's size.", "The energy at a charge of +4 turns on whether one of its orbitals shifts with a band edge from r²SCAN to HSE06, so neither that nor its levels are settled. The charge +3 misses being stable by 0.16 eV. But its hole is taken to move with the valence-band top from r²SCAN to HSE06, which adds 0.28 eV, while those at +4 aren't, in much the same structure. So it may be stable, and its energy and levels aren't settled. Whether a charge more positive than +2 is stable isn't known, since that turns on an energy that this method can't give.", "These numbers aren't settled, and are only for information. With the Fermi level at the valence-band top, the formation energy came out at 5.88 eV at a charge of +4 and 6.10 eV at +3. Counted from the valence-band top, the runs put the level (+4/+2) at 0.06 eV.", "The level (+2/0) lies inside r²SCAN's own valence band, and would leave the gap if it moved with that edge to HSE06's. The level (−3/−4) lies inside r²SCAN's own conduction band, and would leave the gap if it moved with that edge to HSE06's. The charges −1 and −3 are stable by 0.06 eV at most, which is within this method's error, so they may not all be stable. Its structure at a charge of −4 isn't described here, and may differ by bonds that are broken or made. Each charge's spin was chosen at a k-point that splits degenerate levels, and in PBEsol unless another came close there, so a higher one may be the true one. An electron that might trap itself beside it wasn't sought. Only the nearest neighbours are listed, so longer bonds may be left out.", "The remaining notes are on the crystal's structure and ground state.", "At its size, the gap in r²SCAN is typically 20 to 40% too narrow, by our tests, and can be under half the real one."], "on_the_method": {"known_error": "This sort of defect wasn't checked systematically, but donors' levels deeper than 0.1 eV were 0.4 eV from measured ones on average, and anion vacancies' 0.6 eV; formation energies were 0.5 eV off for Schottky and Frenkel pairs, nearly all in halides, and a like calculation of neutral oxygen vacancies was 0.8 eV off."}}, "run_times": {"this_property": ["Our DFT code, r²SCAN single point (3 atoms, 6×6×6 k-mesh): 5 s on 4 vCPUs (Intel Xeon).", "Our DFT code, HSE06 single point with band energies (3 atoms, 7×7×7 k-mesh, bands at 4 k-points): 38 s on 16 vCPUs (AMD EPYC).", "Our DFT code, r²SCAN single point with band energies (3 atoms, 7×7×7 k-mesh, bands at 4 k-points): 4 s on 4 vCPUs (AMD EPYC).", "Our DFT code, r²SCAN DFPT Γ-point phonons, permittivity and Born charges with their ground state (3 atoms, 432 k-points, further k-points of its own for the field's response): 23 s on 4 vCPUs (AMD EPYC).", "pydefect, finite-size charge corrections, 45 runs: 2 to 3 s each on 4 vCPUs, summing to 1.8 min.", "Its runs, timed or not, include those on the perfect crystal, and any on an element, but not those behind its hull of competing phases."]}}